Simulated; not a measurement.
{"title": "Selective deposition: binding and first reactions of HfCl₄ [hafnium tetrachloride] on bare NiSi(010), in the setting Pnma, whose b is the shortest axis", "notation": "A star marks what is bound to the surface.", "series": [{"series": "Selective deposition: HfCl₄ [hafnium tetrachloride] on each surface", "what_changes": "the surface"}, {"series": "Selective deposition: each precursor on bare NiSi(010), in the setting Pnma, whose b is the shortest axis", "what_changes": "the precursor"}], "method": {"slab": "The slab was cut from the bulk crystal, with 5 atomic layers. The lowest 2 are held at the bulk's places. For this record DFT relaxed all but the 32 held atoms of the slab's 80 (Ni₄₀Si₄₀), in a periodic cell of 10.18 by 11.09 Å at 90° (1.13 nm²) that is 25 Å high.", "dft": "Plane-wave PAW DFT, with a cutoff of 510 eV (around which the plane waves fade out), a 3×3 mesh of k-points shifted from Γ by 0.5 and 0.5 of a step, Gaussian smearing of 0.2 eV and a dipole correction. Each gas is one molecule in a box, at the same cutoff. Structures were converged on r²SCAN+rVV10's own forces, to 0.03 eV/Å unless a doubt says otherwise, by our optimiser, in which a learned potential only chooses the next point. Each energy is then a single point with a search for lower electronic states, magnetic ones included. The values in optB88-vdW, rev-vdW-DF2 and RPBE are such single points on r²SCAN+rVV10's structures, and not those methods' own minima or saddles. RPBE has no dispersion term, so can put a state that dispersion binds, as it does a large adsorbed molecule, far too high.", "search_for_poses": "Poses of the whole molecule were proposed by the learned potential PET-MAD-S 1.6.0 and another learned potential, from 208 starts and by brief heating. DFT relaxed 6 of the lowest. The bound state is the lowest that stayed whole, of those and of the reactions' own starts, and a lower one may exist.", "search_for_reactions": "The sorts of reaction were chosen by rule, from the molecule's groups and the face's sites. Each was searched with the potential PET-MAD (PET-MAD-S 1.6, learned from r²SCAN without spin), with D3(BJ) added, from many docked starts at a few sites of each kind and from the lowest poses, by climbing from half-made bonds and by driving them. DFT followed the likeliest paths of the likeliest sorts, going by their tops and by how firmly their products are held. A product is its own path's, and a lower one may lie at another site. A saddle has a negative curvature in DFT, and was followed down on both sides. No barrier was searched for between the gas, the bound state and a path's own start. A lower path, or another reaction altogether, may exist.", "warnings": "The optimiser's points go through the program's interface for dynamics, which can warn of a trajectory's energy whenever the search jumps to an unrelated structure. A real change of electronic state at a given structure shows against its single point, and is then listed as a doubt.", "states": "All of these are r²SCAN+rVV10's, unless a key names another method. An atom's number is its place in the cell, and a bonded neighbour is any atom within about 1.3 times the sum of the covalent radii, which at a saddle can be a mere contact. Energies count from the surface before the step, with any arriving gas far away. An imaginary wavenumber is from DFT's curvature along a direction that the optimiser's model gave, so its size is a lower limit. Where a molecule has no bound empty level, its LUMO is a state of its box. The dipole is the whole cell's, and is positive where its positive end is on top. Lists of vibrations hold the other atoms still, and so can give a smaller imaginary one. Positions are those of the molecule and the atoms that hold it, with the vacuum along +z."}, "known_errors": ["This method's transition states missed our check against measurements: r²SCAN+rVV10 put 18 of 19, mostly of small molecules on silicon and metals, lower against the gas than experiments do, and was off by 0.38 eV on average (76% of their mean size, or 3.7 decades in a rate at 250 °C), and rev-vdW-DF2 by 0.30 eV (59%). A second check judged r²SCAN+rVV10's mean errors by pass marks that we fixed beforehand. Its measurements are mostly of small molecules, and its desorptions mostly of weakly bound ones, near 200 K. The 55 free-energy barriers to desorption from metals were 22% off, mostly too high, which passes, but is no better than guessing one value for all (rev-vdW-DF2 was 30% off, mostly too low, and misses). Without Au and Ag r²SCAN+rVV10's error is 32%, which would miss. The 31 on bare oxides and graphite were 18% off, which passes (rev-vdW-DF2 was 29% off, and misses). The 20 prefactors of desorption were 1.5 decades off, mostly too high, which only just passes, but is no better than guessing one value for all. The 16 free-energy barriers to a first reaction on metals were 26% off, mostly too low, which misses (rev-vdW-DF2 was 26% off, mostly too low, and misses). The 14 free-energy barriers to a layer's decomposition on metals were 51% off, mostly too high, which misses, and is no better than guessing one value for all (rev-vdW-DF2 was 50% off, and misses). The worst was four times too high, in a perfect layer that left its fragments no free site, and 3 more layers gave no value. The 10 chances that a precursor reacts at a collision were 4.2 decades off, too high in 8, which misses, and is no better than guessing one value for all (rev-vdW-DF2 was 4.0 decades off, too high in 8, and misses). About half of those references are our estimates from the dose that saturates a face, whereas the calculation is for its best site. The 12 chances that H₂ or CH₄ reacts at a collision with a metal were 1.6 decades off, too high in 12, which passes (rev-vdW-DF2 was 1.0 decades off, too high in 10, and passes). The 43 full layers' densities were 27% off, which misses. On metals the outcome was right for 42 of 43 molecules that react on heating, and 18 of 27 that leave whole, which misses. Another 5 of its slowest cases hadn't ended. No rate was checked for a precursor of Mo, Ru or Hf, on a native oxide, or for any precursor on a layer.", "In r²SCAN+rVV10, 39 bound states moved by 0.02 eV on average (1% of the binding), and by 0.2 eV at most. The tops of 34 fastest reactions moved by 0.11 eV (11% of the barrier): four were lower by 0.1 to 0.5 eV, and three were higher, the worst by 0.8 and 1.2 eV. Once a slower reaction's top fell by 0.5 eV, which made it the fastest. Both searches share their potentials and their rules for sites, so they can miss the same path.", "Outside the rates, energies are electronic ones, extrapolated to no smearing, with no zero-point, thermal or entropy terms and no spin–orbit coupling. They hold for this slab and coverage, and the slab's size wasn't varied for this case.", "The face is one ideal slab, without steps, defects or impurities other than any that its description names, and it carries one such molecule in each cell.", "These are calculated steps on ideal slabs, and no forecast of whether or where a film grows, even where the methods agree. A rule that we built on such steps called 22 of 50 published cases of selective deposition rightly (44%), where always saying “no selectivity” gets 25.", "The NiSi(010) slab isn't in its lowest form. The values here count from the slab as it was prepared, unless they say otherwise. We didn't test whether a state has taken a lower form."], "doubts": ["Some of these results are doubtful; see the notes after them."], "binding": {"value": {"quantity": "adsorption energy, which is negative where it binds. With its sign turned it's the barrier to desorption, if none lies in the way of adsorption", "eV": {"r²SCAN+rVV10": -2.23, "optB88-vdW": -1.62, "rev-vdW-DF2": -1.68, "RPBE": -0.02}, "agreement": "The slab's 3 methods with dispersion agree on the sign, and span 0.61 eV, or 27% of r²SCAN+rVV10's value."}, "relaxed_poses_above_the_lowest_in_r²SCAN+rVV10_eV": "0.00, 0.04, 0.16, 0.16, 0.22, 0.48. These are the relaxations' own energies, before any search for a lower magnetic state.", "held_by": "1 bond between its Cl and the face's Si, 1 bond between its Hf and the face's Si and 3 bonds between its Cl and the face's Ni", "shortest_distances_Å": {"its Cl to the face's Si": 2.19, "its Hf to the face's Si": 2.78, "its Cl to the face's Ni": 2.28}, "its_most_stretched_bond": "Hf–Cl, by 15%", "states": {"the surface alone": {"bonded_neighbours_Å": {"Si58": "Ni66 2.25, Ni53 2.29, Ni40 2.34, Ni72 2.35, Ni34 2.40, Ni49 2.41, Si79 2.46, Si47 2.78", "Si73": "Ni71 2.22, Ni65 2.34, Ni53 2.36, Ni49 2.36, Si61 2.46"}, "bader_charges_e": {"Si58": 0.48, "Si73": 0.28}, "work_function_eV": 4.78, "dipole_e_Å": 0.1}, "the free molecule": {"bonded_neighbours_Å": {"Hf81": "Cl85 2.30, Cl82 2.30, Cl84 2.30, Cl83 2.30", "Cl85": "Hf81 2.30"}, "bader_charges_e": {"Hf81": 2.39, "Cl85": -0.6}, "homo_lumo_gap_eV": {"r²SCAN+rVV10": 5.88}}, "the bound molecule": {"bonded_neighbours_Å": {"Si58": "Ni40 2.33, Ni53 2.36, Ni66 2.37, Ni49 2.39, Ni72 2.42, Ni34 2.46, Si47 2.74, Hf81 2.78", "Si73": "Cl85 2.19, Ni71 2.23, Ni65 2.32, Ni49 2.34, Ni53 2.40, Si61 2.41", "Hf81": "Cl83 2.37, Cl82 2.45, Cl84 2.52, Cl85 2.64, Si58 2.78", "Cl85": "Si73 2.19, Hf81 2.64"}, "bader_charges_e": {"Si58": 0.17, "Si73": 0.62, "Hf81": 2.15, "Cl85": -0.74, "sum over the atoms from the gas": -0.44}, "work_function_eV": 4.97, "dipole_e_Å": -0.01}}, "vibrations": {"method": "r²SCAN+rVV10, harmonic, with imaginary wavenumbers written as negative", "moving_atoms": "Cl4HfSi2", "zero_point_energy_less_the_reactants_eV": 0.04, "wavenumbers_per_cm": [411, 352, 349, 327, 310, 293, 286, 252, 245, 231, 203, 198, 181, 163, 152, 122, 97, 89, 77, 61, 50]}, "positions_Å": "Ni49 0.09 12.79 11.33; Ni53 2.56 12.16 11.26; Si58 0.86 10.52 11.23; Si61 3.54 14.38 11.17; Ni65 2.49 16.08 12.41; Ni66 2.43 9.66 12.77; Ni68 -2.72 9.72 12.78; Ni71 -0.11 15.27 12.56; Ni72 -0.05 8.74 12.60; Si73 1.67 13.92 12.62; Hf81 0.39 11.46 13.81; Cl82 2.00 10.07 15.03; Cl83 -1.06 12.79 15.13; Cl84 -1.13 9.55 14.44; Cl85 2.18 13.22 14.64"}, "reactions": [{"sort": "scission of its Hf–Cl bond", "equation": "HfCl₄ → HfCl₃* + Cl*, with further changes of bonds", "reacting_bonds": {"where_the_path's_search_began": "with the molecule's Hf brought to a Ni atom bonded to three Ni and five Si, and its Cl to a Si atom bonded to four Ni and one Si", "bonds_to_break": ["Hf81–Cl84"], "pairs_that_the_search_drew_together": ["Hf81–Ni72", "Cl84–Si79"]}, "outcome": "One saddle was found on the path.", "doubts": ["Some of these results are doubtful; see the notes after them."], "values": [{"quantity": "barrier, from the bound molecule to the highest saddle", "eV": {"r²SCAN+rVV10": 0.49, "optB88-vdW": 0.36, "rev-vdW-DF2": 0.38, "RPBE": 0.13}, "agreement": "The slab's 3 methods with dispersion span 0.13 eV, or 27% of r²SCAN+rVV10's value."}, {"quantity": "energy of the highest saddle, from the reactants apart", "eV": {"r²SCAN+rVV10": -1.74, "optB88-vdW": -1.26, "rev-vdW-DF2": -1.31, "RPBE": 0.11}, "agreement": "The slab's 3 methods with dispersion agree on the sign, and span 0.48 eV, or 28% of r²SCAN+rVV10's value. RPBE, without dispersion, has the opposite sign to r²SCAN+rVV10."}, {"quantity": "reaction energy with all the products on the surface, from the reactants apart", "eV": {"r²SCAN+rVV10": -1.74, "optB88-vdW": -1.27, "rev-vdW-DF2": -1.31, "RPBE": 0.1}, "agreement": "The slab's 3 methods with dispersion agree on the sign, and span 0.47 eV, or 27% of r²SCAN+rVV10's value. RPBE, without dispersion, has the opposite sign to r²SCAN+rVV10."}], "states": [{"state": "the path's start", "is": "a minimum", "energy_eV": -2.06, "lengths_Å": {"Hf81–Cl84": 2.62, "Hf81–Ni72": 2.42, "Cl84–Si79": 2.24}, "bonded_neighbours_Å": {"Ni72": "Si64 2.28, Si58 2.33, Si74 2.34, Si79 2.43, Si80 2.55", "Si79": "Cl84 2.24, Ni55 2.32, Ni68 2.34, Ni49 2.38, Ni72 2.43, Si58 2.50", "Hf81": "Cl82 2.33, Cl83 2.44, Cl85 2.46, Cl84 2.62", "Cl84": "Si79 2.24, Hf81 2.62"}, "bader_charges_e": {"Ni72": -0.65, "Si79": 0.65, "Hf81": 2.17, "Cl84": -0.74, "sum over the atoms from the gas": -0.45}, "work_function_eV": 4.89, "dipole_e_Å": 0.03, "other_bonds_since_the_reactants": "Ni66–Cl83 and Ni68–Cl85 formed"}, {"state": "the saddle", "is": "a saddle", "energy_eV": -1.74, "lengths_Å": {"Hf81–Cl84": 3.56, "Hf81–Ni72": 2.49, "Cl84–Si79": 2.11}, "imaginary_wavenumber_per_cm": 27, "bonded_neighbours_Å": {"Ni72": "Si64 2.22, Si58 2.23, Si79 2.37, Si74 2.40, Si80 2.69", "Si79": "Cl84 2.11, Ni55 2.35, Ni72 2.37, Ni68 2.40, Ni49 2.43, Si58 2.55", "Hf81": "Cl82 2.33, Cl83 2.41, Cl85 2.41, Si74 2.98, Si80 3.01", "Cl84": "Si79 2.11"}, "bader_charges_e": {"Ni72": -0.68, "Si79": 0.85, "Hf81": 2.14, "Cl84": -0.78, "sum over the atoms from the gas": -0.49}, "work_function_eV": 4.98, "dipole_e_Å": -0.03, "other_bonds_since_the_reactants": "Ni66–Cl83, Ni68–Cl85, Si74–Hf81 and Si80–Hf81 formed"}, {"state": "the path's end", "is": "a minimum", "energy_eV": -1.74, "lengths_Å": {"Hf81–Cl84": 3.74, "Hf81–Ni72": 2.52, "Cl84–Si79": 2.11}, "bonded_neighbours_Å": {"Ni72": "Si64 2.21, Si58 2.22, Si79 2.36, Si74 2.41, Si80 2.73", "Si79": "Cl84 2.11, Ni55 2.35, Ni72 2.36, Ni68 2.42, Ni49 2.45, Si58 2.56", "Hf81": "Cl82 2.33, Cl85 2.41, Cl83 2.41, Si74 2.91, Si80 2.93", "Cl84": "Si79 2.11"}, "bader_charges_e": {"Ni72": -0.67, "Si79": 0.87, "Hf81": 2.13, "Cl84": -0.78, "sum over the atoms from the gas": -0.5}, "work_function_eV": 5.04, "dipole_e_Å": -0.06, "other_bonds_since_the_reactants": "Ni66–Cl83, Ni68–Cl85, Si74–Hf81 and Si80–Hf81 formed"}], "vibrations_at_its_top": {"method": "r²SCAN+rVV10, harmonic, with imaginary wavenumbers written as negative", "moving_atoms": "Cl4HfSi3", "zero_point_energy_less_the_reactants_eV": 0.02, "wavenumbers_per_cm": [467, 361, 340, 314, 310, 305, 287, 258, 233, 215, 208, 192, 168, 166, 154, 148, 127, 113, 90, 75, 65, 55, 36, -21]}, "positions_Å": {"the saddle": "Ni49 10.21 12.78 11.16; Ni55 7.68 12.25 11.23; Si58 11.23 10.61 11.22; Si64 8.40 8.70 10.90; Ni66 12.58 9.50 12.87; Ni68 7.66 9.32 12.94; Ni72 10.13 8.99 12.27; Si74 11.83 7.32 12.50; Si79 9.19 11.14 12.65; Si80 9.32 6.45 12.60; Hf81 10.16 8.44 14.70; Cl82 10.51 6.61 16.10; Cl83 12.13 9.73 15.22; Cl84 9.59 11.95 14.56; Cl85 7.93 9.10 15.30", "the path's end": "Ni49 10.21 12.78 11.16; Ni55 7.68 12.25 11.22; Si58 11.23 10.62 11.21; Si64 8.40 8.69 10.91; Ni66 12.58 9.50 12.87; Ni68 7.66 9.29 12.95; Ni72 10.12 9.02 12.27; Si74 11.82 7.32 12.50; Si79 9.18 11.15 12.65; Si80 9.33 6.42 12.62; Hf81 10.19 8.33 14.68; Cl82 10.55 6.55 16.15; Cl83 12.08 9.73 15.20; Cl84 9.53 12.00 14.55; Cl85 7.97 9.05 15.30"}, "notes_on_the_results": {"doubts": ["Its product is only a shoulder just past the saddle, and no settled form of it was found.", "By the path's end, Si45–Si60 parted too. The energies include that."]}}], "rates": {"about": "Rates are by transition-state theory, from each named method's energies on r²SCAN+rVV10's structures, with a value for each temperature. The spread is the range of the methods' logarithms. rev-vdW-DF2 and optB88-vdW are close kin, so their agreement shows little. Gases are ideal, with their translation, rigid rotation, symmetry number and spin. Calculated vibrations are r²SCAN+rVV10's harmonic ones, of the whole molecule and of the surface's light atoms that it engages. A small imaginary one counts as real, and any under 50 cm⁻¹ is raised to that. Every site is taken to cover 0.2 nm², to match the calculated one, to ignore its neighbours and to trap each molecule that strikes it while it's empty. Desorption follows from that by detailed balance. “At once” marks a constant over kT/h, about 10¹³ s⁻¹, where this theory fails and no spread is given. A reaction's rate is how fast an unreacted site is converted for good, if that were its only reaction. A product can fall back until its by-product leaves, or until a further step uses it up, which is assumed to take a second. Only the time that a site spends unreacted is counted, so a rate can exceed that step's. The rate includes the wait for a molecule, so it can't exceed the collisions, and methods that all reach that limit may still differ on the barrier. Tunnelling, other conformers and a weakly bound molecule's free gliding are left out, so the spread isn't the whole error. These are single steps on an ideal face, and not rates of growth.", "celsius": [150, 250, 350, 450], "gas_pressure_Pa": 10, "log10_collisions_with_a_site_per_second": [4.2, 4.1, 4.1, 4.0], "the_whole_molecule": {"vibrations": "calculated", "entropy_of_adsorption_J_per_mol_K_at_250_C_and_1_bar": -195, "desorption": {"log10_prefactor_per_second_at_250_C": 18.1, "arrhenius_activation_energy_eV_at_250_C": {"r²SCAN+rVV10": 2.11, "rev-vdW-DF2": 1.57, "optB88-vdW": 1.51}, "log10_rate_constant_per_second": {"r²SCAN+rVV10": [-7.1, -2.3, 1.0, 3.3], "rev-vdW-DF2": [-0.7, 2.9, 5.4, 7.1], "optB88-vdW": [0.1, 3.5, 5.9, 7.5], "spread": [7.2, 5.8, 4.9, 4.2]}}, "log10_share_of_sites_taken_if_it_did_not_react": {"r²SCAN+rVV10": [0.0, 0.0, 0.0, -0.1], "rev-vdW-DF2": [0.0, 0.0, -1.3, -3.0], "optB88-vdW": [0.0, -0.1, -1.8, -3.5], "spread": [0.0, 0.1, 1.8, 3.4]}}, "reactions": [{"equation": "HfCl₄ → HfCl₃* + Cl*, with further changes of bonds", "note": "By r²SCAN+rVV10 at 150 °C its product mostly falls back, so its rate rests on the assumed further step, and would be higher if that is quicker, as when its parts move apart on the metal or one of them desorbs.", "vibrations": "calculated", "over_its_transition_state_from_the_bound_molecule": {"log10_prefactor_per_second_at_250_C": 13.2, "arrhenius_activation_energy_eV_at_250_C": {"r²SCAN+rVV10": 0.49, "rev-vdW-DF2": 0.38, "optB88-vdW": 0.36}, "log10_rate_constant_per_second": {"r²SCAN+rVV10": [7.4, 8.5, 9.3, 9.8], "rev-vdW-DF2": [8.7, 9.6, 10.2, 10.6], "optB88-vdW": [8.9, 9.8, 10.3, 10.7], "spread": [1.5, 1.3, 1.0, 0.9]}}, "log10_reverse_rate_constant_per_second": {"r²SCAN+rVV10": [12.2, 12.2, 12.2, 12.2], "rev-vdW-DF2": [12.2, 12.2, 12.2, 12.2], "optB88-vdW": [12.1, 12.1, 12.1, 12.1], "spread": [0.1, 0.1, 0.1, 0.1]}, "log10_rate_of_first_reaching_its_product_per_site_per_second": {"r²SCAN+rVV10": [4.2, 4.1, 4.1, 4.0], "rev-vdW-DF2": [4.2, 4.1, 4.1, 4.0], "optB88-vdW": [4.2, 4.1, 4.1, 4.0], "spread": [0.0, 0.0, 0.0, 0.0]}, "log10_rate_per_site_per_second": {"r²SCAN+rVV10": [-4.7, -3.6, -2.9, -2.4], "rev-vdW-DF2": [-3.4, -2.6, -3.3, -4.6], "optB88-vdW": [-3.1, -2.4, -3.6, -4.9], "spread": [1.6, 1.2, 0.7, 2.5]}}]}, "notes_on_the_results": {"doubts": ["This five-layer slab takes a (1×2) distortion of up to 0.5 Å, which is calculated and not a measured one, and an adsorbate can change it.", "The face has rearranged under the bound molecule, in that 2 of its Ni–Si and 1 of its Si–Si bonds parted. The binding includes that, and no barrier to it was searched for."]}, "run_times": ["placing of the adsorbate's starts, by geometry alone: 2 s on 4 vCPUs (AMD EPYC).", "relaxations with a learned potential, and not DFT, 2 runs (85 atoms): 3 to 13 s each on one shared H100.", "anneals by molecular dynamics, and relaxations with a learned potential, and not DFT (85 atoms): 48 s on one shared H100.", "search for poses with the learned potential PET-MAD-S 1.6.0 and D3 (85 atoms): 893 s on 16 vCPUs (AMD EPYC).", "r²SCAN+rVV10 relaxation, with the learned potential PET-MAD choosing the steps, 7 runs (80 to 85 atoms): 85 to 310 s each on 16 vCPUs (AMD EPYC, Intel Xeon).", "r²SCAN+rVV10 single point, with a search for lower electronic states, 5 runs (80 to 85 atoms): 406 to 961 s each on 16 vCPUs (AMD EPYC, Intel Xeon).", "r²SCAN+rVV10 relaxation of a molecule in the DFT code, with the learned potential PET-MAD choosing the steps (5 atoms): 25 s on 8 vCPUs (AMD EPYC).", "r²SCAN+rVV10 single point of a molecule in the DFT code, with a search for lower electronic states (5 atoms): 30 s on 8 vCPUs (AMD EPYC).", "search for the step's paths with the learned potential PET-MAD and D3(BJ) (85 atoms): 3,018 s on 16 vCPUs (AMD EPYC).", "r²SCAN+rVV10 search for saddles and their ends in the DFT code, with the learned potential PET-MAD choosing the steps (85 atoms): 1,358 s on 32 vCPUs (AMD EPYC).", "rev-vdW-DF2 single point of a molecule in the DFT code, with a search for lower electronic states (5 atoms): 24 s on 8 vCPUs (AMD EPYC).", "optB88-vdW single point of a molecule in the DFT code, with a search for lower electronic states (5 atoms): 24 s on 8 vCPUs (AMD EPYC).", "RPBE single point of a molecule in the DFT code, with a search for lower electronic states (5 atoms): 12 s on 8 vCPUs (AMD EPYC).", "rev-vdW-DF2 single point, with a search for lower electronic states, 2 runs (80 to 85 atoms): 250 to 637 s each on 16 vCPUs (AMD EPYC, Intel Xeon).", "optB88-vdW single point, with a search for lower electronic states, 2 runs (80 to 85 atoms): 207 to 300 s each on 16 vCPUs (AMD EPYC, Intel Xeon).", "RPBE single point, with a search for lower electronic states, 2 runs (80 to 85 atoms): 254 to 602 s each on 16 vCPUs (AMD EPYC, Intel Xeon).", "rev-vdW-DF2 single points on 3 structures in the DFT code, with a search for lower electronic states (85 atoms): 802 s on 16 vCPUs (AMD EPYC).", "optB88-vdW single points on 3 structures in the DFT code, with a search for lower electronic states (85 atoms): 1,981 s on 16 vCPUs (Intel Xeon).", "RPBE single points on 3 structures in the DFT code, with a search for lower electronic states (85 atoms): 697 s on 16 vCPUs (AMD EPYC).", "r²SCAN+rVV10 force constants by finite differences in the DFT code, 5 runs (80 to 85 atoms): 491 to 2,113 s each on 16 vCPUs (AMD EPYC).", "r²SCAN+rVV10 force constants by finite differences in the DFT code (5 atoms): 136 s on 8 vCPUs (Intel Xeon)."]}